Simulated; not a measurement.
{"formula": "Zr3Au", "space_group": "Pm-3n", "property": "thermal expansion", "method": {"name": "the quasi-harmonic approximation to first order (Grüneisen's relation), by finite displacements in r²SCAN", "program": "The DFT code for the forces and stresses, with our own scripts for the phonons and their sums", "known_error": "In our test of r²SCAN on 24 metals, mostly elements, the mean coefficient near 300 K was typically 10% from the measured one, and nine in ten were within 27%."}, "notes": ["The phonons are frozen waves at 2 special wavevectors, in supercells of up to 16 atoms, with the crystal pulled and pushed by up to 0.8%.", "The modes and the stiffness are kept as at 0 K, so above 300 K a real crystal's coefficient usually rises further than these do.", "The full quasi-harmonic approximation, which lets the crystal soften as it swells and here, as a simplification, takes each frequency as a straight line in the strain, is no surer than the first order.", "In our test, a finer set of wavevectors typically moved the Grüneisen parameter of a group of modes by under 0.1, but by up to 0.4, and its mean frequency by up to 6%.", "The listed modes are at the volume of 0 K, and their Grüneisen parameters are for pressure from all sides. A single mode's is less sure than a group's, above all at a low frequency.", "Left out are defects, melting and other changes of phase, and any anharmonicity beyond the modes' shift with strain.", "A mean coefficient is over the directions, and at one temperature unless a range is named. The bulk moduli are Reuss's bound. Those at 0 and 300 K are the static lattice's at those temperatures' volumes, so they have only the softening that comes from swelling. The modes are grouped by frequency, and their Grüneisen parameters are weighted by heat capacity. Those, the thermal pressures and any compliances are at the volume of 0 K with zero-point motion, and the mean coefficient is the thermal pressure over three times the modulus there.", "The values leave out spin–orbit coupling."], "structure": {"cell": {"a": 5.508}, "sites": [["Zr", "6c", 0.25, 0, 0.5], ["Au", "2a", 0, 0, 0]], "relaxed_in": "r²SCAN", "starting_structure": "a measured one from the Crystallography Open Database"}, "values": {"mean_linear_expansion_at_300_K_1e-6_per_K": 8.8, "mean_linear_expansion_by_temperature_1e-6_per_K": {"100 K": 6.8, "200 K": 8.4, "300 K": 8.8, "400 K": 9.0, "500 K": 9.1, "700 K": 9.2, "1000 K": 9.4, "1300 K": 9.5}, "mean_linear_expansion_from_300_to_1000_K_1e-6_per_K": 9.1, "fully_quasi_harmonic_expansion_at_300_K_1e-6_per_K": 9.2, "electrons_part_of_expansion_1e-6_per_K": 0.1, "mean_gruneisen_parameter_at_300_K": 1.65, "mean_frequency_by_third_of_the_modes_cm-1": {"lowest": 82, "middle": 123, "highest": 182}, "gruneisen_parameter_by_third_of_the_modes": {"lowest": 1.8, "middle": 1.6, "highest": 1.6}, "part_of_mean_expansion_by_third_of_the_modes_1e-6_per_K": {"lowest": 3.3, "middle": 2.8, "highest": 2.6}, "thermal_pressure_at_300_K_MPa_per_K": 3.2, "zero_point_swelling_percent_of_volume": 0.24, "volume_at_300_K_Å3_per_atom": 21.07, "density_at_300_K_g_per_cm3": 9.27, "static_bulk_modulus_GPa": 124, "bulk_modulus_at_0_K_GPa": 122, "bulk_modulus_at_300_K_GPa": 120, "heat_capacity_at_constant_pressure_at_300_K_J_per_K_mol_atoms": 25.0, "specific_heat_at_300_K_J_per_g_K": 0.213, "electrons_part_of_heat_capacity_J_per_K_mol_atoms": 0.6, "calculated_wavevectors": [{"at": "X", "percent_of_zone": 50.0, "modes_as_cm-1_and_gruneisen_parameter": [[56, 2.0], [56, 2.0], [65, 1.0], [65, 1.0], [90, 2.2], [90, 2.2], [101, 2.2], [101, 2.2], [104, 1.3], [104, 1.3], [121, 1.3], [121, 1.3], [134, 1.7], [134, 1.7], [135, 1.4], [135, 1.4], [142, 2.0], [142, 2.0], [170, 1.57], [170, 1.57], [181, 1.87], [181, 1.87], [235, 0.98], [235, 0.98]]}, {"at": "M", "percent_of_zone": 50.0, "modes_as_cm-1_and_gruneisen_parameter": [[74, 1.5], [74, 1.5], [80, 2.2], [84, 2.0], [85, 1.7], [91, 2.4], [93, 2.1], [101, 1.2], [105, 1.6], [110, 1.9], [110, 1.9], [110, 1.5], [110, 1.5], [149, 1.7], [154, 1.6], [154, 1.6], [160, 1.9], [163, 1.8], [163, 1.8], [168, 1.7], [179, 1.64], [185, 1.61], [185, 1.61], [236, 1.0]]}]}, "measured": ["Measured: volume 20.64 Å³/atom (diffraction)."], "ground_state": {"method": "r²SCAN", "program": "dft", "energy_above_hull_meV_per_atom": 0, "magnetic_order": "none"}, "notes_on_the_results": {"notes": ["The wavevectors were chosen by the learned potentials PET-OMAD and PET-MAD, which give 9.1 and 10.6 × 10⁻⁶/K for the mean coefficient at 300 K, on structures that the potentials relaxed and DFT didn't. In our tests such a set typically missed a denser one's mean coefficient by 1%, and one time in ten by 4%.", "No mode at these wavevectors has a negative Grüneisen parameter.", "In DFT the crystal has no imaginary mode at the wavevectors that were calculated for these numbers, near the volume that zero-point motion gives it. The electrons are smeared by 0.25 eV, which can hide an instability that comes from states near the Fermi level. The crystal is stable throughout the zone in the learned potentials PET-OMAD, PET-MAD and PET-OMat, on structures that the potentials relaxed and DFT didn't.", "A separate calculation of its harmonic spectrum, by frozen waves, found no imaginary mode at its own wavevectors."]}, "run_times": {"this_property": ["The learned potential PET-OMAD, relaxation, and quasi-harmonic phonons in supercells (8-atom unit cell): 95 s on 4 vCPUs (AMD EPYC).", "The learned potential PET-MAD, relaxation, and quasi-harmonic phonons in supercells (8-atom unit cell): 2.7 min on 4 vCPUs (AMD EPYC).", "The learned potential PET-OMat, relaxation, and quasi-harmonic phonons in supercells (8-atom unit cell): 96 s on 4 vCPUs (AMD EPYC).", "r²SCAN single point, 6 runs (8 atoms, 9×9×9 k-mesh): 20 to 33 s each on 4 vCPUs (Intel Xeon), summing to 2.4 min.", "r²SCAN single point, 10 runs (16 atoms, 72 k-points): 10 to 39 s each on 16 vCPUs, summing to 3.6 min.", "Together these used 90 vCPU-minutes."]}}